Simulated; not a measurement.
{"formula": "HgCd3S4", "space_group": "P-43m", "property": "electronic permittivity and Born charges", "method": {"name": "HSE06 perturbation theory, with the ions held, on the structure from r²SCAN+rVV10", "program": "dft", "known_error": "In our tests of HSE06 on 19 crystals without moments, the electronic permittivity was typically 2% from the measured one, and at worst 35% too low."}, "notes": ["The indices and the reflectance, at normal incidence, hold well below the gap and above the vibrations, and the polarisability is by Clausius and Mossotti's relation.", "Tensors have x along a and y in the plane of a and b, and a Born tensor is that of the atom at its site's listed position, with a row for each direction of the field.", "The structure's stability wasn't tested in HSE06.", "The values leave out spin–orbit coupling.", "The remaining notes are on the crystal's structure and ground state.", "Without spin–orbit coupling, a narrow gap in r²SCAN+rVV10 of a compound of Sb, Te, Hg or Tl can be too wide as well as too narrow."], "caution": "Some of these results are doubtful; see the notes after them.", "values": {"electronic_permittivity": 5.7, "refractive_index": 2.39, "principal_refractive_indices": [2.387, 2.387, 2.387], "birefringence": 0.0, "reflectance_below_the_gap": 0.168, "electronic_polarisability_Å3_per_formula_unit": 29.3, "electronic_permittivity_tensor": [[5.7, 0, 0], [0, 5.7, 0], [0, 0, 5.7]], "born_charges_e": [{"site": "Hg", "mean": 2.57}, {"site": "Cd", "mean": 2.23, "tensor": [[2.08, 0, 0], [0, 2.3, 0], [0, 0, 2.3]]}, {"site": "S", "mean": -2.32, "tensor": [[-2.32, -0.09, -0.09], [-0.09, -2.32, -0.09], [-0.09, -0.09, -2.32]]}]}, "structure": {"cell": {"a": 5.862}, "sites": [["Hg", "1a", 0, 0, 0], ["Cd", "3c", 0, 0.5, 0.5], ["S", "4e", 0.2518, 0.2518, 0.2518]], "relaxed_in": "r²SCAN+rVV10", "starting_structure": "a calculated one from the Alexandria database"}, "ground_state": {"method": "r²SCAN+rVV10", "program": "dft", "energy_above_hull_meV_per_atom": 15, "magnetic_order": "none"}, "notes_on_the_results": {"notes": ["Where the gap without exact exchange is narrow or closed, as it is here, HSE06's electronic permittivity can be far off."]}, "run_times": {"this_property": ["HSE06 single point (8 atoms, 54 k-points): 34 s on 16 vCPUs (AMD EPYC).", "HSE06 DFPT permittivity and Born charges with their ground state (8 atoms, 54 k-points, 96-point k-mesh for the field's response in a reduced basis, 2×2×2 k-mesh for the exact exchange in that response): 4.0 min on 32 vCPUs (AMD EPYC).", "Together these used 2.3 vCPU-hours."]}}